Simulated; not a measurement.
{"formula": "Li2Ag2TiS4", "space_group": "I-42m", "property": "spin–orbit splittings at the band edges", "method": {"name": "r²SCAN with spin–orbit coupling", "program": "dft", "known_error": "In our tests on 11 semiconductors with no atom heavier than tellurium, r²SCAN's split-off energies were typically 5% under the measured ones (in Carrier and Wei, arXiv:cond-mat/0403409), while its gaps are usually too narrow, and its spin splittings have had only one test against measurement (Sakano et al., arXiv:1205.3005)."}, "notes": ["The bands, and so the gap, were made self-consistent with spin–orbit coupling, with no atom moved.", "Coordinates of k are in the reciprocal axes of the conventional cell.", "The remaining notes are on the crystal's structure and ground state.", "r²SCAN puts Cu's and Ag's filled d levels too high, so such a compound's gap is typically 0.6 to 1.1 eV too narrow, and can close."], "structure": {"cell": {"a": 5.935, "c": 10.766}, "sites": [["Li", "4e", 0, 0, 0.2894], ["Ag", "4c", 0, 0.5, 0], ["Ti", "2a", 0, 0, 0], ["S", "8i", 0.2157, 0.2157, 0.1304]], "relaxed_in": "r²SCAN", "starting_structure": "a calculated one, made by putting other elements into a structure from the Materials Project or the Crystallography Open Database and relaxing it with the learned potential PET-OMat"}, "values": {"r²SCAN_gap_without_the_coupling_eV": 1.78, "r²SCAN_gap_with_the_coupling_eV": 1.78, "valence_top_at": "zone-boundary point k = (0.5, 0.5, 0)", "conduction_bottom_at": "zone-boundary point k = (0, 0, 1)", "valence_spin_splitting_meV": 0, "valence_spin_splitting_coefficient_α_eV_Å": 0.07, "conduction_spin_splitting_meV": 0, "conduction_spin_splitting_coefficient_α_eV_Å": "under 0.05"}, "ground_state": {"method": "r²SCAN", "program": "dft", "energy_above_hull_meV_per_atom": 8, "magnetic_order": "none"}, "notes_on_the_results": {"notes": ["Without the coupling, neither edge is a threefold level that lies clear of the other bands, so no split-off energy is given.", "Spins at the valence edge: the band's two branches lie within 1 meV of each other. Near the zone-boundary point k = (0.5, 0.5, 0) they part by 2αk, with a linear coefficient α of 0.07 eV Å along [1 −1 0], under 0.05 along [1 1 0], and next to nothing at right angles to both. The spins turn the opposite way to k as k goes round the point, in Dresselhaus's pattern. Their component along any one axis makes up at most 83% of their squared length, with each direction of k weighted by its splitting squared. The points that are equivalent to it, or nearly, have other axes, and over them all the share is 50%. Rashba's pattern makes up 13% of the spins' squared length, with the same weights.", "Spins at the conduction edge: the band's two branches lie within 1 meV of each other. Near the zone-boundary point k = (0, 0, 1) they have no splitting that is linear in k, or one with a coefficient under 0.05 eV Å. The fit gives about 0.012, which is too small to be resolved here."]}, "run_times": {"this_property": ["r²SCAN+SOC single point with band energies (9 atoms, 75 k-points, with a search for the band edges over many further k-points): 24 s on 16 vCPUs (Intel Xeon)."]}}